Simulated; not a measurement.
{"formula": "AgZn2MnS4", "space_group": "I-42m", "property": "magnetocrystalline anisotropy and orbital moments", "method": {"name": "r²SCAN with spin–orbit coupling, in the projected form, by second variation, summed by tetrahedra", "program": "dft", "known_error": "On 20 ferromagnetic metals in our tests, given their measured structures and orders, it had the measured easy direction for 16 and the anisotropy constant within a factor of two for 10, but another order can reverse its sign. r²SCAN has no unique form for spins that can tilt. On 60 random magnets with small cells, in the DFT code but with smearing, older PAW data and coarser k-meshes, the spin–orbit part in its multicollinear form, which we trust less, differed from the projected form's by a median of 21%, and had the other sign for 6. In the projected form, second variation came within 10% of self-consistent runs for 56 of the 58 of those that had both."}, "notes": ["The anisotropy is for 0 K, and includes the dipolar energy. We haven't tested the orbital moments against measurements.", "The remaining notes are on the crystal's structure and ground state.", "Without a U, r²SCAN can turn an insulating sulfide or selenide with moments into a metal, as r²SCAN did GaV₄S₈ in our tests, though most such metals had no gap in HSE06 either.", "r²SCAN can give a metal moments that are too large, or that the real one lacks, and can choose the wrong order."], "caution": "The crystal's structure or ground state is in some doubt; see the notes after the results.", "structure": {"cell": {"a": 5.388, "c": 11.333}, "sites": [["Ag", "2a", 0, 0, 0], ["Zn", "4d", 0, 0.5, 0.25], ["Mn", "2b", 0, 0, 0.5], ["S", "8i", 0.2362, 0.2362, 0.3683]], "relaxed_in": "r²SCAN", "starting_structure": "a calculated one from the Alexandria database"}, "values": {"anisotropy_constant_MJ_per_m3": -0.28, "anisotropy_energy_meV_per_magnetic_atom": -0.28, "easy_plane_at_right_angles_to": "c", "direction_is_clear_of_the_k_point_error": true, "field_that_turns_it_out_of_the_plane_T": 2.5, "spin_magnetisation_T": 0.28, "orbital_moments_μB": {"spins along c": {"Ag": 0.009, "Mn": 0.004}, "spins along a": {"Ag": 0.019, "Mn": -0.003}}}, "ground_state": {"method": "r²SCAN", "program": "dft", "energy_above_hull_meV_per_atom": 65, "magnetic_order": "ferromagnetic"}, "notes_on_the_results": {"notes": ["Spin–orbit coupling is added to the collinear state by second variation. In r²SCAN the spin moments within atomic spheres are Ag −0.08, Mn 3.85, S −0.06 μB.", "The spins lie in the plane at right angles to c. Along c they cost 0.284 meV per magnetic atom more, so K = −0.277 MJ/m³, to within about 0.059 from the k-points and how they are summed.", "In meV per magnetic atom, the energy along a less that along c is made of −0.260 from spin–orbit coupling in second variation with smearing, −0.014 from removing the smearing and −0.010 from the dipolar fields between the atoms (without a sample's shape). Half the change in each element's spin–orbit energy is Ag −0.117, Zn −0.012, Mn −0.166, S +0.039. That splits what two elements cause together equally between them, and would add up to the first part if second order were exact.", "Orbital moments are means over a site's atoms, projected on orthogonalised (Löwdin) atomic orbitals, in second variation, and positive where parallel to the atom's spin.", "As a magnet it has no easy axis, and so no magnetic hardness.", "The dipolar part is summed over the spin density of the run without spin–orbit coupling. It leaves out each atom's field on itself, taking an atom to be all the points that lie nearest to it. With touching spheres as the atoms, it would be −0.015 meV per magnetic atom, in place of −0.010.", "In its projected form, r²SCAN sees the spin density only along the direction that is being tested, so a tilt of the spins away from that direction has no exchange field.", "The finest k-mesh has 6,615 points. The directions' energies are summed on it by tetrahedra, which have no smearing but converge more slowly with the k-mesh. The density, the spin and orbital moments and the elements' shares have a Gaussian smearing of 0.1 eV. The PAW data and the cutoff, of 528 eV, are the defaults of the DFT code.", "The remaining notes are on the crystal's structure and ground state.", "The Mn ions lie on a symmetry axis and, by a rough count from the net moment, may have their d level partly filled. Uniform strains that split it led to no clearly lower state, but no run started from a Jahn–Teller distortion that alternates from ion to ion. So r²SCAN could have missed a gap that needs such a distortion, or an order of the orbitals or charges."]}, "run_times": {"this_property": ["r²SCAN single point (8 atoms, 245 k-points, spin-polarised): 24 s on 4 vCPUs (Intel Xeon).", "NumPy and SciPy, dipolar sum over the spin density: 6 s on 4 vCPUs (Intel Xeon).", "r²SCAN single point with force-theorem magnetic anisotropy, continued from the converged state, 2 runs (8 atoms, 245 k-points, spin-polarised): 2.6 min (1,960-point k-mesh for the non-self-consistent bands) and 5.3 min (6,615-point k-mesh for the non-self-consistent bands) on 4 vCPUs (Intel Xeon).", "Together these used 34 vCPU-minutes."]}}